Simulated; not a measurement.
{"step": "HCl* → Cl* + H*", "covered_by": "Cl*, 7 in the cell, or 6.9 a nm²", "face": "Ru(0001)", "about": "Part of a network of reactions for the thermal atomic layer deposition of Ru on itself. The slab was cut from the crystal at rev-vdW-DF2's lattice (a = 2.711, c = 4.276 Å), and is 6.4 Å thick, with its lowest 50% of atoms held. In rev-vdW-DF2's tests of this slab with Cl, CO and an adatom, a finer k-mesh than the energies' moved an energy of adsorption by up to 0.01 eV (0.5%), a wider cell (where the site was the same) by 0.01 eV (0.6%), and more held layers by 0.07 eV (3.3%), where the percentages are of those energies' mean size.", "method": "Plane-wave PAW DFT in our DFT code. rev-vdW-DF2 made the structures and vibrations, from starts that learned potentials proposed, and r²SCAN+rVV10, optB88-vdW and RPBE are single points on those structures. optB88-vdW is close kin to rev-vdW-DF2, so their agreement shows little. RPBE has no dispersion, so it binds large fragments too weakly, to the slab and to each other. A star marks what is adsorbed. Energies are electronic, with no zero-point energy unless they say so. PET-MAD ran with D3 dispersion. The slab is Ru64, with its lowest 32 atoms held, in a cell of 1.02 nm² by 22.5 Å, with a dipole correction. Its k-mesh is 2×2 shifted for structures and 3×3 shifted for energies, which are extrapolated from a Gaussian smearing of 0.2 eV. Each energy had a search for lower electronic states. rev-vdW-DF2's also tested for a magnet, and the other methods have spin only where it found one. In a bond or a structure the slab's atoms are marked (s) and the layer's (l), and z is from the slab's highest atom under the layer alone. Atoms count as bonded within 1.22 times the sum of their covalent radii plus 0.1 Å, and hollows of different stacking aren't told apart. Wavenumbers are with the slab held still, so by the reduced mass the stretch of a bond to one of its atoms is too low, by up to about half where that atom is much the lighter. The layer is held still too, so the stretch of a heavy atom's bond to one of its light atoms can be several times too low. The layer's copies are spectators, and whatever the equation names is added to them. Every structure has that same count, which stay whole on the slab but are arranged anew, and its energy is taken against the layer alone, as its own search arranged it, which needn't be the lowest way. What is added can squeeze the spectators into the rest of a small cell, which can cost more than on a wide face at this coverage. Only a metal atom that is added, bare or in a complex, may bond to spectators, and not if one of its ligands is their like. Any other bond to one counts as another species, and so as another step. Whether such a layer would form, or last at a process's temperature, isn't tested here. Each reactant and product is at its lowest found, in a cell of its own with the whole layer.", "the_layer_alone_in_rev-vdW-DF2": {"copies_by_their_bonds": {"Cl to 2 Ru": 6, "Cl to 3 Ru": 1}}, "search": "The learned potential PET-MAD began 18 scans and 40 guesses with the bonds half made, tried tops in 80 further arrangements of the spectators, and refined the lowest. DFT tried 3 of its lowest paths, and a lower one may exist. Moves between sites, of the spectators too, are taken to be faster than the step.", "known_errors": ["Against 15 barriers of small molecules on Ru, Rh, Ir and NiAl, derived from measurements (three are those of functionals that match molecular beams, one of them RPBE), the mean absolute error was 0.41 eV (46% of the mean size) in rev-vdW-DF2, 0.50 (55%) in r²SCAN+rVV10, 0.35 (39%) in optB88-vdW and 0.16 (18%) in RPBE. On average rev-vdW-DF2 put the 7 from the gas 0.56 eV (77%) too low, the 5 splittings on the surface 0.29 eV (31%) too low and the 3 recombinations 0.28 eV (22%) too high. In rev-vdW-DF2, 29 differences between them of over 0.2 eV (0.87 on average) were 58% off, and 86% had the right sign. So rev-vdW-DF2 missed our pass mark (0.2 eV and 25%, with differences under 50% off and 85% right in sign). RPBE met it. Trends between faces are barely tested. No measured case had a halogen, a precursor or a large ligand, or was on Mo or a silicide.", "That check is of clean faces. Among spectators only two values were checked, water's binding among O on Ru and CO's barrier to burning among O on Rh (with 0.44 of a layer, against the measured 0.5), and the mean absolute error was 0.18 eV (20% of the mean size) in rev-vdW-DF2, 0.33 (37%) in r²SCAN+rVV10, 0.18 (21%) in optB88-vdW and 0.27 (30%) in RPBE. These are too few for a pass.", "A lower arrangement may exist. A fragment that is no step's reactant has seldom had such a start.", "Of 161 random states and tops on covered faces, a search twice as long from another seed found one lower by over 0.1 eV for 29 (18%), by 1.12 eV at most, and only a higher one for 25. It found one for 1 of the 2 that had none.", "In 14 random cases with no spin in the narrower cells, VASP's r²SCAN+rVV10 gave the saddles' heights over their two ends within 0.008 eV of this program's on average (1.0% of their mean size), and 0.04 eV at worst."], "outcome": "The top is a saddle that was converged on DFT's forces, with a negative curvature along its mode. DFT relaxations from its two sides gave the structures before and after it. Those could stop at 0.05 eV/Å, so either may be a shelf and no true minimum. The saddle's mode hardly changes the reacting Cl–H distance, so it's mainly another motion, such as a turn, a slide or an approach to the slab.", "top_above_the_reactants_eV": {"covered": {"rev-vdW-DF2": 0.25, "r²SCAN+rVV10": 0.17, "optB88-vdW": 0.31, "RPBE": 0.83, "range": "0.66 eV, 169% of their mean size (0.14 eV without RPBE)"}, "clean": {"rev-vdW-DF2": 0.14, "r²SCAN+rVV10": 0.19, "optB88-vdW": 0.12, "RPBE": -0.08}}, "top_above_the_free_molecule_eV": {"covered": {"rev-vdW-DF2": 0.07, "r²SCAN+rVV10": -0.04, "optB88-vdW": 0.1, "RPBE": 0.85, "range": "0.89 eV, 336% of their mean size (0.14 eV without RPBE)", "signs": "differ"}, "clean": {"rev-vdW-DF2": -0.22, "r²SCAN+rVV10": -0.28, "optB88-vdW": -0.25, "RPBE": 0.04}}, "top_above_the_products_eV": {"covered": {"rev-vdW-DF2": 0.99, "r²SCAN+rVV10": 1.08, "optB88-vdW": 0.95, "RPBE": 0.84, "range": "0.24 eV, 25% of their mean size (0.13 eV without RPBE)"}, "clean": {"rev-vdW-DF2": 2.15, "r²SCAN+rVV10": 2.37, "optB88-vdW": 2.04, "RPBE": 1.71}}, "reaction_energy_eV": {"covered": {"rev-vdW-DF2": -0.73, "r²SCAN+rVV10": -0.91, "optB88-vdW": -0.64, "RPBE": -0.01, "range": "0.90 eV, 157% of their mean size (0.27 eV without RPBE)", "signs": "too near zero to tell"}, "clean": {"rev-vdW-DF2": -2.01, "r²SCAN+rVV10": -2.18, "optB88-vdW": -1.92, "RPBE": -1.79}}, "rise_of_the_top_from_the_clean_face_eV": {"rev-vdW-DF2": 0.3, "r²SCAN+rVV10": 0.25, "optB88-vdW": 0.35, "RPBE": 0.8, "range": "0.55 eV, 129% of their mean size (0.10 eV without RPBE)", "signs": "agree"}, "rates": {"about": "By transition-state theory, at kT/h over the highest in free energy of the top and the two sides, with no tunnelling, diffusion or count of equivalent paths. Where two fragments meet, a constant is per site, and is to be multiplied by both coverages. The adsorbate's atoms vibrate harmonically on a rigid slab, with imaginary modes and those under 50 cm⁻¹ raised to that, which understates the entropy of what is loosely bound. They leave out the layer's own vibrations and the entropy of its arrangements.", "°C": [200, 300, 400], "forward": {"rev-vdW-DF2_zero_point_change_to_the_top_eV": -0.07, "rev-vdW-DF2_prefactor_over_the_top_at_300_°C_per_s": "2.4e+12", "log10_rate_constant_per_s": {"rev-vdW-DF2": [10.3, 10.7, 11.0], "r²SCAN+rVV10": [11.3, 11.5, 11.7], "optB88-vdW": [9.7, 10.2, 10.6], "RPBE": [4.2, 5.7, 6.7], "range": [7.1, 5.8, 5.0], "range_without_RPBE": [1.6, 1.3, 1.1]}}, "backward": {"rev-vdW-DF2_zero_point_change_to_the_top_eV": -0.06, "rev-vdW-DF2_prefactor_over_the_top_at_300_°C_per_s": "6.4e+13", "log10_rate_constant_per_s": {"rev-vdW-DF2": [3.8, 5.7, 7.0], "r²SCAN+rVV10": [2.9, 4.9, 6.3], "optB88-vdW": [4.2, 6.0, 7.3], "RPBE": [5.5, 7.0, 8.1], "range": [2.6, 2.1, 1.8], "range_without_RPBE": [1.3, 1.1, 1.0]}}, "from_the_gas": {"about": "Of an ideal gas that is trapped at every collision, and then either leaves or takes this step, on 15 sites a nm². It assumes a free way to where the path begins, which may be a ready hole in the layer, so the real chance may be orders of magnitude lower.", "collisions_per_site_and_s_at_10_Pa": [13000.0, 12000.0, 11000.0], "log10_chance_per_collision_if_the_way_in_is_free": {"rev-vdW-DF2": [-2.4, -2.2, -2.0], "r²SCAN+rVV10": [-1.2, -1.2, -1.2], "optB88-vdW": [-2.6, -2.4, -2.2], "RPBE": [-10.6, -9.0, -7.8], "range": [9.4, 7.8, 6.6], "range_without_RPBE": [1.4, 1.2, 1.0]}}}, "in_rev-vdW-DF2": {"apart": {"HCl*": "it lies clear of the slab", "Cl*": "Cl to 3 Ru", "H*": "H to 3 Ru"}, "along_the_path": {"before": {"eV_against_the_top_on_the_structures_mesh": -0.09, "parting_Cl1–H2_Å": 1.31, "bonded": "Cl to 1 Ru"}, "top": {"eV_against_the_top_on_the_structures_mesh": 0.0, "parting_Cl1–H2_Å": 1.37, "bonded": "Cl to 1 Ru"}, "after": {"eV_against_the_top_on_the_structures_mesh": -0.59, "parting_Cl1–H2_Å": 2.36, "bonded": "Cl to 1 Ru; H to 3 Ru"}}, "at_the_top": {"bonds_to_the_slab_Å": {"Cl1–Ru(s)": [2.6]}, "own_bonds_Å": {"Cl1–H2": 1.37}, "bader_charge_e": -0.02, "bader_charges_e": {"Cl1": -0.29, "H2": 0.27}, "work_function_eV": {"the_layer_alone": 5.51, "with_it": 5.31}, "wavenumbers_cm-1": "308i 79 101 132 142 1930", "to_the_nearest_spectators_Å": ["H2–Cl(l) 2.83", "Cl1–Cl(l) 3.32", "Cl1–Cl(l) 3.34"], "structure_Å": "Cl1 0.00 0.00 2.58; H2 -0.88 0.79 1.89; Ru(s) 0.34 -0.18 0.02; Cl(l) -1.29 3.59 1.99; Cl(l) 0.10 -3.26 1.98; Cl(l) 2.89 1.56 1.98"}}, "notes": ["HCl* is bound differently on the clean face (Cl to 1 Ru), so the two faces' values are of unlike states.", "The clean face's top is no saddle.", "Where a top lies below the reactants or the products, the barrier is only the rise to the higher of those."], "doubts": ["The barrier to getting through the layer from the gas has no estimate here, and may be what limits this step.", "Some of these results are doubtful; see the notes after them."], "notes_on_the_results": {"doubts": ["In rev-vdW-DF2 2 of 5 starts of HCl* didn't stay as they were. The lowest of those bonded to a spectator, or changed or pushed off one, 0.17 eV below the given state, which may be short-lived.", "In rev-vdW-DF2 2 of 5 starts of HCl* on the clean face didn't stay as they were. The lowest of those became Cl* + H*, 1.99 eV below the given state, which may be short-lived."]}, "run_times": ["a search for a fragment's layers with the learned potential PET-MAD (77 atoms): 969 s on 16 vCPUs (AMD EPYC).", "anneals by molecular dynamics, and relaxations with a learned potential, and not DFT (71 atoms): 131 s on one shared H100.", "relaxations with a learned potential, and not DFT (71 atoms): 1 s on one shared H100.", "rev-vdW-DF2 relaxation of a slab in our DFT code, 4 runs (71 atoms): 69 to 85 s each on 16 vCPUs (AMD EPYC).", "rev-vdW-DF2 single point on a slab in our DFT code, with a search for lower electronic states, 3 runs (71 to 73 atoms): 17 to 284 s each on 16 vCPUs (AMD EPYC).", "a search for a fragment's poses with the learned potential PET-MAD (66 atoms): 140 s on 16 vCPUs (AMD EPYC).", "a search for a step's saddles with the learned potential PET-MAD, 2 runs (66 to 73 atoms): 926 to 1,563 s each on 16 vCPUs (AMD EPYC).", "a search for a fragment's poses among spectators with the learned potential PET-MAD (73 atoms): 325 s on 16 vCPUs (Intel Xeon).", "rev-vdW-DF2 search for a saddle and its ends in our DFT code, with the learned potential PET-MAD choosing the steps (73 atoms): 734 s on 16 vCPUs (Intel Xeon).", "r²SCAN+rVV10 single point on a slab in our DFT code, with a search for lower electronic states, 2 runs (71 to 73 atoms): 113 to 427 s each on 16 vCPUs (AMD EPYC, Intel Xeon).", "optB88-vdW single point on a slab in our DFT code, with a search for lower electronic states, 2 runs (71 to 73 atoms): 39 to 147 s each on 16 vCPUs (AMD EPYC, Intel Xeon).", "RPBE single point on a slab in our DFT code, with a search for lower electronic states, 2 runs (71 to 73 atoms): 28 to 50 s each on 16 vCPUs (AMD EPYC).", "rev-vdW-DF2 force constants of an adsorbate by finite differences in our DFT code (73 atoms): 147 s on 16 vCPUs (AMD EPYC)."]}